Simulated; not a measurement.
{"formula": "Ba2NiZrS5", "space_group": "Cmc2_1", "property": "refractive index and optical absorption", "method": {"name": "r²SCAN+rVV10 by independent particles, moved to HSE06's gap, without excitons, local fields, phonons or spin–orbit coupling", "program": "dft", "known_error": "We have no test on magnets, and in our tests on 54 other crystals with direct gaps over 1.2 eV, it missed the refractive index measured below the gap by 3% on average."}, "notes": ["HSE06 can open a false gap in a magnetic chalcogenide, pnictide or intermetallic compound of V, Cr, Fe, Co or Ni that is really a metal, or make a real gap far too wide: in one of our tests three times the measured one.", "The onsets share the error of HSE06's gap. In our tests on 44 magnetic insulators of 3d metals, HSE06 missed the measured gap, mostly an edge of absorption, by 0.7 eV on average, and was usually too wide.", "The remaining notes are on the crystal's structure and ground state.", "r²SCAN's large moments can open a gap in a chalcogenide or pnictide of Fe, Co or Ni that is really a metal, as FeSe is, though a real gap may also be over twice as wide.", "r²SCAN+rVV10 can choose the wrong magnetic order, or give one to a crystal that really has none."], "caution": "Some of these results are doubtful; see the notes after them.", "values": {"refractive_index_at_long_wavelengths": 2.55, "electronic_permittivity": 6.51, "refractive_index_at_589_nm": 2.89, "refractive_index_at_589_nm_by_polarisation": {"along a": 3.17, "along b": 2.82, "along c": 2.66}, "birefringence_at_long_wavelengths": 0.311, "birefringence_at_589_nm": 0.507, "abbe_number": null, "onset_of_direct_absorption_at_1_per_μm_eV": 1.55, "onset_above_band_gap_eV": 0.32, "onset_of_direct_absorption_at_10_per_μm_eV": 2.24, "direct_absorption_at_589_nm_per_μm": 2.1, "efficiency_of_an_ideal_solar_cell_0.5_μm_thick_by_direct_absorption_percent": 23.3}, "structure": {"cell": {"a": 4.028, "b": 17.356, "c": 12.574}, "sites": [["Ba", "4a", 0, 0.1223, 0], ["Ba", "4a", 0, 0.1184, 0.364], ["Ni", "4a", 0, 0.4375, 0.1098], ["Zr", "4a", 0, 0.1964, 0.6922], ["S", "4a", 0, 0.0466, 0.6879], ["S", "4a", 0, 0.3019, 0.3254], ["S", "4a", 0, 0.3101, 0.053], ["S", "4a", 0, 0.3392, 0.6825], ["S", "4a", 0, 0.4972, 0.9505]], "relaxed_in": "r²SCAN+rVV10", "starting_structure": "a calculated one from the Alexandria database"}, "ground_state": {"method": "r²SCAN+rVV10", "program": "dft", "energy_above_hull_meV_per_atom": 55, "magnetic_order": "antiferromagnetic"}, "notes_on_the_results": {"notes": ["Every transition is moved up by 0.92 eV, which makes the least direct gap 1.35 eV, as in HSE06. The band gap in HSE06 is 1.23 eV, and without phonons nothing is absorbed between the two.", "The transition across r²SCAN+rVV10's least direct gap is forbidden or nearly so: its Kane energy 2|p|²/m is under 0.01 eV. The first transition at that point whose mean Kane energy is 1 eV or more lies 2.42 eV higher.", "Some polarisation reaches 1 per μm at 1.39 eV, and at 1.96 eV all of them do, a spread of 0.57 eV. By axis, it is first reached at 1.39 eV along a, 1.90 eV along b and 1.96 eV along c. In between, the strongest absorption falls back to 1.2 per μm, at 1.92 eV.", "Up to 8 eV, the mean ε₂, smoothed by 0.1 eV, has peaks of 0.73 at 1.7 eV, 5.1 at 3.9 eV and 5.2 at 4.6 eV.", "Light of 589 nm lies above the direct gap, so the index there is the real part of a complex one, which we haven't tested and which can change fast with the wavelength. The mean index doesn't rise from 656 nm to 486, where it is 2.75 and 2.61, so it has no Abbe number.", "Sunlight (AM1.5G) offers 38.4 mA/cm² above the band gap of 1.23 eV, of which a film 500 nm thick on a mirror, with no reflection at its front, absorbs 27.3 by direct transitions. With only the radiative loss of a perfect absorber with that gap, a film's efficiency would be 23.3%. That is as uncertain as the absorption near the edge.", "The shift exceeds the gap that it corrects, so the strength of the absorption near the edge is uncertain. Where that absorption is strong, the index is uncertain too, even at long wavelengths. In a magnet one shift for all transitions is crude, and those within an ion's own shell, which colour many such crystals, are missing.", "The order of its spins splits polarisations that the given structure makes alike, so the spread of the onsets is unsure, and the birefringence may owe something to that order."]}, "run_times": {"this_property": ["HSE06 single point with band energies (36 atoms, 8 k-points, bands at 5 k-points, spin-polarised): 2.8 min on 32 vCPUs (AMD EPYC).", "r²SCAN+rVV10 single point with independent-particle optics (36 atoms, 48 k-points, 24-point k-mesh for the optics, 400 bands, k·p interpolation between the k-points, spin-polarised): 5.3 min on 16 vCPUs (AMD EPYC).", "r²SCAN+rVV10 single point with independent-particle optics (36 atoms, 48 k-points, 1 k-point for the optics, 125 empty bands, spin-polarised): 3.6 min on 16 vCPUs (AMD EPYC).", "Together these used 3.9 vCPU-hours."]}}